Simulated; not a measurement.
{"formula": "Y6As3PSe2", "space_group": "C2/m", "property": "surface energy and work function", "of": {"face": "(0 0 1)", "termination": "half a plane of As, with Y at 0.72 Å and Se at 1.31 Å beneath it as cut"}, "method": {"name": "r²SCAN on a slab", "program": "dft", "known_error": "In our r²SCAN tests, work functions were 0.2 eV too low on average and up to 0.7 (37 faces of 16 crystals), and five elements' mean surface energies within 21% of measurement; compounds' are untested."}, "notes": ["The surface stress is rough: in our test on one face of a metal, it went from 0.8 to 1.9 N/m with the mesh and the thickness.", "The cut leaves half of one plane on each side, and a face that ends in a whole plane can have very different values.", "The slab is bare and stoichiometric. A learned potential (PET-OMat) chose its cut and starting positions, from which r²SCAN relaxed it. A reconstruction may have been missed, and no other thickness was tried."], "structure": {"cell": {"a": 17.81, "b": 4.082, "c": 8.183, "beta": 103.17}, "sites": [["Y", "4i", 0.1627, 0, 0.0904], ["Y", "4i", 0.1633, 0, 0.5743], ["Y", "4i", 0.4976, 0, 0.7421], ["As", "2a", 0, 0, 0], ["As", "4i", 0.3313, 0, 0.6663], ["P", "2c", 0, 0, 0.5], ["Se", "4i", 0.3325, 0, 0.1644]], "relaxed_in": "r²SCAN", "starting_structure": "a calculated one from the Alexandria database", "slab": {"atoms": 48, "thickness_A": 15.9, "surface_cell": {"a": 8.16, "b": 9.14, "gamma": 77.1}}}, "values": {"surface_energy_J_per_m2": 1.39, "work_function_eV": 3.42, "tensile_surface_stress_averaged_over_directions_N_per_m": 0.3, "outer_atoms_move_out_from_slab_middle_A": {"As": -0.05}}, "ground_state": {"method": "r²SCAN", "program": "dft", "energy_above_hull_meV_per_atom": 9, "magnetic_order": "none"}, "notes_on_the_results": {"notes": ["The cut breaks 11.0 Y–Se (2.93 Å) and 8.3 Y–As (2.82 to 2.93 Å) bonds per nm², for the two new faces together.", "Another cut of this face gives 1.5 J/m², as the mean of its two sides."]}, "run_times": {"this_property": ["The learned potential PET-OMat, first guess at the structure, which DFT may not use (12 atoms): 13 s on 4 vCPUs (AMD EPYC).", "The learned potential PET-OMat, screening and relaxations of candidate slabs, 3 runs (at most 112 atoms): from 26 s (1 face) to 2.6 min (17 faces) on 16 vCPUs (Intel Xeon), summing to 3.8 min.", "r²SCAN relaxation in a fixed cell, 4 runs (cell with vacuum): from 37 s (24 atoms, 45 k-points, 5 steps) to 90 s (48 atoms, 20 k-points, 5 steps) on 16 vCPUs (Intel Xeon), summing to 4.5 min.", "r²SCAN single point, 8 runs: from 45 s (24 atoms, 98 k-points, cell with vacuum) to 2.1 min (24 atoms, 378 k-points) on 16 vCPUs (Intel Xeon), summing to 12 min.", "Together these used 5.3 vCPU-hours.", "These runs were for 4 cuts of its faces together."]}}